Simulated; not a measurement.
{"formula": "GeTe", "space_group": "R3m", "property": "point defect", "of": {"defect": "B on Ge's site"}, "method": {"name": "r²SCAN+rVV10 supercell at one k-point, searched from several starting structures in PBEsol, corrected for its size, and set against HSE06's band edges, with the energies of the states that are stable or nearly so from a larger supercell of 100 atoms", "program": "VASP 6.6.1, with our DFT code for the band edges and the permittivity, and pydefect 0.10.1 for the correction", "known_error": "This sort of defect wasn't checked systematically, but donors' levels deeper than 0.1 eV were 0.4 eV from measured ones on average, and anion vacancies' 0.6 eV; formation energies were 0.5 eV off for Schottky and Frenkel pairs, nearly all in halides, and a like calculation of neutral oxygen vacancies was 0.8 eV off; those tests had no larger supercell. This method failed a later check on impurities in Ge, which was that check's only host with a gap under 1 eV. It missed 7 of 21 measured levels, and we allowed at most a fifth. With each missed one put at a band edge, it was off by 24% of the gap on average, and a guess of mid-gap by 23%. That leaves out 9 more, which it hadn't settled or hadn't been run for."}, "notes": ["Charges from +1 to −1 were calculated, in a supercell of 50 atoms whose images lie 10.8 Å apart. There, at one mean-value k-point, away from Γ, VASP relaxed 18 defect structures with PBEsol, and then, with r²SCAN+rVV10, the best at each charge that the defect held. A relaxation stops, often at its first step in the second functional, once it is predicted to gain under 4 meV more in the first or 8 meV in the second, and that gain is counted. One that runs out of steps may have up to 50 meV left. The size correction (after Kumagai and Oba) uses a static permittivity of 39 to 104 by axis.", "The remaining notes are on the crystal's structure and ground state.", "A real form can lie above another if it is made at high pressure or temperature. DFT can also misrank two forms, as r²SCAN puts rutile above anatase, and hcp Co above bcc.", "Without spin–orbit coupling, a narrow gap in r²SCAN+rVV10 of a compound of Sb, Te, Hg or Tl can be too wide as well as too narrow."], "caution": "Some of these results are doubtful; see the notes after them.", "values": {"host_band_gap_eV": 0.73, "stable_charges": [1, 0, -1], "transition_levels": [{"charges": "+1/0", "above_valence_band_eV": 0.32, "below_conduction_band_eV": 0.4}, {"charges": "0/-1", "above_valence_band_eV": 0.64, "below_conduction_band_eV": 0.09}], "formation_energy_with_fermi_level_at_valence_band_top_eV": {"+1": 1.9, "0": 2.22, "-1": 2.86}, "formation_energy_with_fermi_level_in_mid_gap_eV": 2.22, "growth_for_these_energies": {"favours_the_defect": "most", "chemical_potentials_from_elements_at_0_K_eV": {"B": 0.0, "Ge": -0.09}, "in_equilibrium_with": ["elemental B", "elemental Te"]}, "unpaired_electrons": {"+1": 0, "0": 1, "-1": 0}}, "structure": {"cell": {"a": 4.172, "c": 10.81}, "sites": [["Ge", "3a", 0, 0, 0], ["Te", "3a", 0, 0, 0.4677]], "relaxed_in": "r²SCAN+rVV10", "starting_structure": "a calculated one from the Materials Project"}, "ground_state": {"method": "r²SCAN+rVV10", "program": "our DFT code", "energy_above_hull_meV_per_atom": 24, "magnetic_order": "none"}, "notes_on_the_results": {"notes": ["Aligned by the mean electrostatic potential, HSE06's valence-band top lies 0.09 eV below r²SCAN+rVV10's, and its conduction-band bottom 0.12 eV above r²SCAN+rVV10's, whose gap is 0.52 eV with the supercell's settings. These values leave out spin–orbit coupling, which narrows the ground state's gap by 0.08 eV. Unless it is said below, a deep level stays put while those edges move, so its depth changes by that edge's shift.", "With r²SCAN+rVV10, VASP also relaxed the states that are stable or nearly so in a larger supercell, of 100 atoms whose images lie 14.0 Å apart, and corrected them likewise. That changed their energies by −0.26 eV at +1, −0.18 eV at 0 and −0.08 eV at −1. The results include those changes, while the structures and any other state's energy are the first cell's. Counting from the valence-band top, the first cell alone gave (+1/0) at 0.24 eV; (0/−1) at 0.54 eV. A still larger cell might move the formation energy by up to as much again, either way.", "At a charge of −1, it has 5 Te at 2.39 to 3.40 Å, where Ge had 6 Te at 2.81 to 3.23 Å (of which 1 Te is now 3.55 Å away), and lies 0.5 Å off the site. At a charge of 0, with one unpaired electron and 55% of the atoms' spin on one B, it has 3 Te at 2.25 Å, where Ge had 6 Te at 2.81 to 3.23 Å (of which 3 Te are now 3.84 Å away), and lies 0.9 Å off the site. At a charge of +1, it has 3 Te at 2.20 Å, where Ge had 6 Te at 2.81 to 3.23 Å (of which 3 Te are now 4.01 to 4.04 Å away), and lies 1.1 Å off the site.", "At a charge of +1 at least one starting structure didn't settle, or rearranged the whole cell, and is left out.", "The level (0/−1) lies inside r²SCAN's own conduction band, and would leave the gap if it moved with that edge to HSE06's. The level (0/−1) lies so near the conduction-band bottom that the charge −1 may not be stable. Only the nearest neighbours are listed, so longer bonds may be left out.", "The functionals r²SCAN+rVV10, HSE06 and DD-RSH-CAM agree that this defect can turn positive (a donor level), but not on whether it can also turn negative (an acceptor level): in r²SCAN+rVV10 it is stable at a charge of +1, 0 and −1; in HSE06 and DD-RSH-CAM at +1 and 0. A level counts here however deep it is, and needn't dope the crystal. The one level that can be compared is (+1/0): r²SCAN+rVV10, HSE06 and DD-RSH-CAM put it 44%, 73% and 71% of the way up their gaps, and differ by 29% of the gap. These results aren't independent: each hybrid starts from r²SCAN+rVV10's structures and spins and tries no other charge, and r²SCAN+rVV10 takes HSE06's band edges.", "Across a series of dopants on Ge's site in this crystal, r²SCAN+rVV10 and HSE06 agree on the trend of the levels that both give as values. Among 13 dopants, 33 pairs of those levels have the same charges and lie at least 5% of the gap apart in some functional, and both put 33 of these pairs in the same order. That leaves out any level that one of them doesn't settle, on which they may agree less. On whether a dopant can turn positive, negative, both or neither anywhere in the gap, they agree for 17 of the 21 whose stable charges both give. DD-RSH-CAM has too few of those levels to be compared.", "The remaining notes are on the crystal's structure and ground state.", "The crystal lies 24 meV per atom above another structure of this formula, one from Alexandria in space group R-3m, whose strongest bonds, judged by their lengths, form layers."]}, "run_times": {"this_property": ["Our DFT code, r²SCAN single point, 2 runs (2 atoms): 4 s (9×9×9 k-mesh) and 7 s (196 k-points) on 4 vCPUs (Intel Xeon).", "Our DFT code, r²SCAN single point with band energies, 4 runs (2 atoms): from 4 s (432 k-points, bands at 45 k-points) to 12 s (432 k-points, bands at 249 k-points) on 4 vCPUs, summing to 24 s.", "Our DFT code, HSE06 single point with band energies (2 atoms, 7×7×7 k-mesh, bands at 8 k-points): 24 s on 16 vCPUs (AMD EPYC).", "Our DFT code, r²SCAN DFPT Γ-point phonons, permittivity and Born charges with their ground state (2 atoms, 9×9×9 k-mesh, 18×18×18 k-mesh for the density and further k-points of its own for the field's response): 2.0 min on 4 vCPUs (AMD EPYC).", "pydefect, finite-size charge corrections, 19 runs: 2 to 3 s each on 4 vCPUs, summing to 41 s.", "Its runs, timed or not, include those on the perfect crystal, and any on an element, but not those behind its hull of competing phases."]}}